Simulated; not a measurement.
{"formula": "Li2YNpF8", "space_group": "I-4", "property": "orbital make-up of the electronic states", "method": {"name": "r²SCAN+U (U = 1 eV on Np), with Löwdin's projections of the states", "program": "dft", "known_error": "We haven't tested it with a U on an f shell, and without a U another choice of orbitals often changes a share by 10 to 60% of itself, and typically moves a centre by 0.1 eV, or by 0.3 for an early metal's d and 0.7 for a metal's p."}, "notes": ["The DFT code projects the states on free atoms' orbitals, made orthogonal by Löwdin's method, and our own script averages over energy, so counts and shares are approximate.", "A shell's centre is the mean energy of the middle 80% of its filled states, over all its element's atoms, and its marks are the means around their 10% and 90% points. Its count includes its share of the bonds, so a formally empty shell has one too.", "What a shell has below the lowest energy that is counted, as in the 2s bands of N, O and F, is left out, so its count can be short.", "Energies are from the valence-band top, and states are counted down to −12 eV. A shell may have gaps between its marks, so its centre is a mean and needn't be a level. Weight in a distant band can pull a mark far out, and the centre too.", "The U lowers the filled states of the shell that it acts on and raises the empty ones, so these figures depend on its size.", "In reality the 5f states of Np are much changed by spin–orbit coupling and by correlation, which are left out, so their figures are only a rough guide.", "The shares of the highest filled and the lowest empty state are means over any states that are degenerate with them. Those within 0.3 eV can differ, since a flatter band nearby can outweigh that state.", "The rest of the states lies in shells that aren't named, such as most elements' outer s, or in no orbital, as between the atoms. Most metals' empty p shells aren't projected on, so their neighbours' counts and shares take in part of that weight.", "The d shells of Y and Np are wide enough to take in part of the neighbours' states, so their weight in the filled states can be too high.", "The remaining notes are on the crystal's structure and ground state.", "The ground state's moments on neptunium are the spins alone, without the orbital moments that spin–orbit coupling brings. The real moments on neptunium, and their order, may be quite different, or they may vanish.", "With spin–orbit coupling a gap in r²SCAN+U is usually too narrow, so it needn't be nearer the real one than the gap without.", "r²SCAN+U can choose the wrong magnetic order, or give one to a crystal that really has none."], "caution": "The crystal's structure or ground state is in some doubt; see the notes after the results.", "structure": {"cell": {"a": 5.23, "c": 11.136}, "sites": [["Li", "2a", 0, 0, 0], ["Li", "2c", 0, 0.5, 0.25], ["Y", "2b", 0, 0, 0.5], ["Np", "2d", 0, 0.5, 0.75], ["F", "8g", 0.1485, 0.2233, 0.3353], ["F", "8g", 0.1691, 0.7232, 0.9243]], "relaxed_in": "r²SCAN+U (U = 1 eV on Np)", "starting_structure": "a calculated one from the Alexandria database"}, "values": {"filled_shells": {"Y 4d": {"electrons_per_atom": 0.9, "centre_eV": -6.68, "lower_mark_eV": -7.2, "upper_mark_eV": -5.7}, "Np 6d": {"electrons_per_atom": 0.9, "centre_eV": -6.65, "lower_mark_eV": -7.2, "upper_mark_eV": -5.5}, "Np 5f": {"electrons_per_atom": 4.2, "centre_eV": -0.12, "lower_mark_eV": -2.2, "upper_mark_eV": 0.0}, "F 2p": {"electrons_per_atom": 5.6, "centre_eV": -5.89, "lower_mark_eV": -7.0, "upper_mark_eV": -5.0}}, "shares_within_0.3_eV_of_the_valence_band_top_percent": {"Np 5f": 96, "F 2p": 3}, "shares_within_0.3_eV_of_the_conduction_band_bottom_percent": {"Np 5f": 94, "Np 6d": 2, "F 2p": 2, "the rest": 1}, "shares_of_the_highest_filled_state_percent": {"Np 5f": 95, "F 2p": 4, "Np 6d": 1}, "shares_of_the_lowest_empty_state_percent": {"Np 5f": 94, "Y 4d": 3, "F 2p": 1, "the rest": 1}, "other_spins_edge_below_the_valence_band_top_eV": 4.73, "other_spins_edge_above_the_conduction_band_bottom_eV": 0.71, "top_and_bottom_have_opposite_spins": false}, "ground_state": {"method": "r²SCAN+U", "program": "dft", "energy_above_hull_meV_per_atom": 31, "magnetic_order": "ferromagnetic", "kind_of_order_is_decided_in_this_method": false}, "notes_on_the_results": {"notes": ["The remaining notes are on the crystal's structure and ground state.", "The magnetic order is undecided, since the lowest states are too close to rank with confidence.", "An order of the f orbitals strains the crystal by up to 0.8% and shifts atoms by up to 0.04 Å, which is averaged out in the structure that is given.", "The electrons with a U may settle in several states, and this is the lowest that a search found in this cell."]}, "run_times": {"this_property": ["r²SCAN+U single point with density of states (12 atoms, 6×6×6 k-mesh, 12×12×12 k-mesh for the density of states, spin-polarised): 2.7 min on 16 vCPUs (Intel Xeon)."]}}